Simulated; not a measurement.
{"formula": "Cs2Li2PuO4", "space_group": "C2/m", "property": "effective masses", "method": {"name": "r²SCAN without spin–orbit coupling or phonons, as the bare bands' conductivity masses, averaged over each edge's carriers at 300 K", "program": "The DFT code and BoltzTraP2 26.3.1"}, "notes": ["A carrier's mass is the harmonic mean over directions.", "The distance to the next band is the least at one k-point, among the states within 0.1 eV of the edge.", "The masses are averaged over magnetic domains.", "The moments are held in their order, which a real crystal may have lost at 300 K. Another order, even of nearly the same energy, can halve or double a heavy mass.", "Values are capped at 50 mₑ. A heavier mass is only rough, and the interpolation's noise can make it far too light.", "The magnetic cell is 4 times as large as the crystal's primitive cell. That folds the bands, so the next band can be the same one, brought from another wavevector.", "In reality an actinide's 5f bands are much changed by spin–orbit coupling and by correlation, which are left out, so the figures for any edge that is made of them are only a rough guide.", "The remaining notes are on the crystal's structure and ground state.", "A partly filled 5f shell has several states in r²SCAN, and a calculation can end in one that is up to 0.1 eV per atom above the lowest, with another gap and another ranking of the magnetic orders.", "r²SCAN puts the filled 5f levels of plutonium too high and the empty ones too low, so the real gap may be much wider than r²SCAN's, as it was by 1.5 to 2 eV in our tests of three dioxides.", "With spin–orbit coupling a gap in r²SCAN is usually too narrow, so it needn't be nearer the real one than the gap without.", "r²SCAN can choose the wrong magnetic order, or give one to a crystal that really has none."], "caution": "Some of these results are doubtful; see the notes after them.", "values": {"electron_mass_mₑ": 38, "electron_masses_by_direction_mₑ": {"along b": 30, "at 10° from the normal to the bc plane": 34, "at 10° from c": "over 50"}, "electron_density_of_states_mass_mₑ": 15, "effective_density_of_conduction_states_at_300_K_per_cm3": 1.4e+21, "distance_to_the_next_conduction_band_of_its_spin_eV": 0.0, "hole_mass_mₑ": 42, "hole_masses_by_direction_mₑ": {"at 6° from the normal to the bc plane": 19, "at 6° from c": "over 50", "along b": "over 50"}, "hole_density_of_states_mass_mₑ": 20, "effective_density_of_valence_states_at_300_K_per_cm3": 2.3e+21, "distance_to_the_next_valence_band_of_its_spin_eV": 0.0}, "structure": {"cell": {"a": 12.713, "b": 3.586, "c": 6.922, "beta": 109.74}, "sites": [["Cs", "4i", 0.1452, 0, 0.58], ["Li", "4i", 0.3193, 0, 0.0185], ["Pu", "2a", 0, 0, 0], ["O", "4i", 0.1848, 0, 0.108], ["O", "4i", 0.4807, 0, 0.1946]], "relaxed_in": "r²SCAN", "starting_structure": "a calculated one from the Alexandria database"}, "ground_state": {"method": "r²SCAN", "program": "dft", "energy_above_hull_meV_per_atom": 0, "magnetic_order": "antiferromagnetic"}, "notes_on_the_results": {"notes": ["Electrons: 30.5 mₑ along b, 34.4 at 10° from the normal to the bc plane and 60 at 10° from c, with a harmonic mean of 38.2. Their density-of-states mass, with all bands and valleys, is 14.9 mₑ. At the edge's own wavevector, the next band of its spin lies 0.05 eV higher. Among the states within 0.1 eV of the edge, that vertical distance falls to zero.", "Holes: 19.4 mₑ at 6° from the normal to the bc plane, 75 at 6° from c and 140 along b, with a harmonic mean of 41.6. Their density-of-states mass, with all bands and valleys, is 20.4 mₑ. At the edge's own wavevector, the next band of its spin lies 0.05 eV lower. Among the states within 0.1 eV of the edge, that vertical distance falls to zero.", "HSE06 puts a band edge in another valley, so the masses may differ from these.", "The gap of these bands, 1.51 eV, is well under HSE06's, 3.47, so their edges may be other states than the real ones, or have other shapes.", "A check of the slopes at some points suggests that the interpolation makes the holes about 13% too heavy.", "The remaining notes are on the crystal's structure and ground state.", "The ground state's moments on plutonium are the spins alone, without the orbital moments that spin–orbit coupling brings. The real moments on plutonium, and their order, may be quite different, or they may vanish."], "on_the_method": {"known_error": "We have no test on magnets or on bands as narrow as its electrons' and holes', whose masses depend strongly on the functional, and whose real carriers often hop as small polarons."}}, "run_times": {"this_property": ["r²SCAN single point with band energies, 5 runs (36 atoms, 96 k-points, spin-polarised): from 53 s (bands at 1 k-point) to 12 min (bands at 320 k-points) on 16 vCPUs, summing to 28 min.", "BoltzTraP2, band interpolation and Boltzmann transport (36 atoms, 28 bands, 190 irreducible k-points): 6 s on 4 vCPUs (Intel Xeon).", "Together these used 7.6 vCPU-hours."]}}